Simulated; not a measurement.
{"formula": "Ba2Bi2O7", "space_group": "Imma", "property": "point defect", "of": {"defect": "interstitial Ba"}, "method": {"name": "HSE06 supercell at one k-point, with the atoms held where r²SCAN left them after a search in PBEsol, and corrected for its size", "program": "VASP 6.6.1, with our DFT code for the band gap and the permittivities, and pydefect 0.10.1 for the correction"}, "notes": ["Charges from +2 to 0 were calculated, in a supercell of 88 atoms whose images lie 11.4 Å apart. There, at one mean-value k-point, away from Γ, VASP relaxed six defect structures with PBEsol, and then, with r²SCAN, the best at each charge that the defect held. A relaxation stops, often at its first step in the second functional, once it is predicted to gain under 4 meV more in the first or 8 meV in the second, and that gain is counted. One that runs out of steps may have up to 50 meV left. The size correction (after Kumagai and Oba) uses a static permittivity of 16.5 to 19.4 by axis.", "Only its likeliest places were calculated, so a lower one may have been missed. Only the nearest neighbours are listed, so longer bonds may be left out."], "caution": "Some of these results are doubtful; see the notes after them.", "structure": {"cell": {"a": 8.011, "b": 11.038, "c": 8.175}, "sites": [["Ba", "4a", 0, 0, 0], ["Ba", "4c", 0.25, 0.25, 0.25], ["Bi", "4b", 0, 0, 0.5], ["Bi", "4d", 0.25, 0.25, 0.75], ["O", "4e", 0, 0.25, 0.8512], ["O", "8h", 0, 0.0915, 0.2851], ["O", "16j", 0.204, 0.1192, 0.5673]], "relaxed_in": "r²SCAN", "starting_structure": "a guess, made by putting other elements into another crystal's structure, and relaxing or resizing it with learned potentials"}, "values": {"host_band_gap_eV": 1.43, "stable_charges": null, "transition_levels": [{"charges": "+2/+1", "above_valence_band_eV": null, "below_conduction_band_eV": null}, {"charges": "+1/0", "above_valence_band_eV": null, "below_conduction_band_eV": null}]}, "ground_state": {"method": "r²SCAN", "program": "our DFT code", "energy_above_hull_meV_per_atom": 0, "magnetic_order": "none"}, "notes_on_the_results": {"notes": ["VASP then ran HSE06 on two of the defect's structures and on the perfect cell, with the atoms held. Those are the states that were stable in r²SCAN or might become so, and the hybrid hasn't tested any other charge. The valence-band top is the perfect cell's highest level, moved by r²SCAN's step from its k-point to the true top, and the gap of 1.4 eV is HSE06's by our DFT code. These values leave out spin–orbit coupling, which widens the ground state's gap by 0.03 eV.", "As the Fermi level rises through the gap, the defect's charge seems to go from +2 to +1, then 0. (+2/+1) isn't settled: at a charge of +1, not every starting structure settled in the search for a distortion that traps its electron. (+1/0) isn't settled: at a charge of +1, not every starting structure settled in the search for a distortion that traps its electron. It isn't known whether the defect can turn negative.", "Counting from the valence-band top, the study from r²SCAN's energies, in the same gap, has (+2/+1) not settled; (+1/0) not settled. Not all of that study's levels are settled.", "At a charge of +2, it has 7 O at 2.50 to 3.03 Å.", "In HSE06 some of the charge is in a band at a charge of +1, so that state is left out.", "These further numbers aren't settled. A state at a charge of +1 isn't counted, since some of the charge is in a band. If it is counted, then by HSE06's own states, at +2 and +1, (+2/+1) lies 0.05 eV inside the conduction band. The energy of so spread an electron depends on the cell. At its one k-point, the perfect crystal's lowest empty level lies 0.42 eV above the conduction-band bottom, and the electron gains up to 0.09 eV by exchange with itself.", "The remaining notes are on the crystal's structure and ground state.", "At its size, the gap in r²SCAN is typically 20 to 40% too narrow, by our tests, and can be under half the real one."], "on_the_method": {"known_error": "This sort of defect wasn't checked systematically, but donors' levels deeper than 0.1 eV were 0.3 eV from measured ones on average, and anion vacancies' 0.5 eV."}}, "run_times": {"this_property": ["Our DFT code, r²SCAN single point (22 atoms, 3×3×3 k-mesh): 15 s on 4 vCPUs (AMD EPYC).", "Our DFT code, HSE06 single point with band energies (22 atoms, 48 k-points, bands at 3 k-points): 19 min on 16 vCPUs (AMD EPYC).", "Our DFT code, r²SCAN single point with band energies (22 atoms, 4×4×4 k-mesh, bands at 4 k-points): 18 s on 4 vCPUs (AMD EPYC).", "Our DFT code, r²SCAN DFPT Γ-point phonons, permittivity and Born charges with their ground state (22 atoms, 4×4×4 k-mesh, further k-points of its own for the field's response): 2.5 min on 16 vCPUs (AMD EPYC).", "pydefect, finite-size charge corrections, 7 runs: 2 to 3 s each on 4 vCPUs, summing to 19 s.", "Its runs, timed or not, include those on the perfect crystal, and the semilocal search for the defect's structures."]}}